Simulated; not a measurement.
{"film": "amorphous In–Ga–Zn oxide (In:Ga:Zn = 1:1:2)", "defect": "one added H", "series": "Added H atoms in amorphous In–Ga–Zn oxide (In:Ga:Zn = 1:1:2), from site to site", "method": "Plane-wave PAW DFT in our DFT code, at the one k-point (¼, ¼, ¼) and at the film's own fixed lattice. r²SCAN found the structures, with the middle of a smooth cutoff at 330 eV in the searches and then at 540 eV. HSE06, DD-PBE0 and HISS are single points at those structures, at 510 eV. DD-PBE0 has 1/ε∞ = 0.28 of exact exchange, by the film's calculated ε∞, and HISS is a double range-separated hybrid. An even number of electrons was relaxed without spin, and then tested for a lower magnetic state in r²SCAN, but in the hybrids only at saddles with a narrow gap. \"HSE06, relaxed\" is no single point, but has each structure converged again in HSE06. At each charge DFT relaxed starting structures about the site, and for a full shell that stayed there a learned potential proposed more. The lowest form at the site was taken, which needn't be the lowest in the cell. Where hops were searched, it then settled, step by step, into any lower minimum that it reaches with its electrons kept, either over less than 0.2 eV or, if that minimum is no hop away, by a way no higher than its lowest hop. Values are for the settled form unless they say otherwise. H was searched throughout one sphere, of radius 3.5 Å about an O, so its forms lie at different places. At +1 it's a hydroxyl. At −1 it was searched as H⁻ on metal, and separately as a hydroxyl beside two electrons that metals trap within 4.2 Å of the H, and a level takes the lower of those in each method unless it says otherwise. That second search mostly began by drawing two metals together as the O between them made way. It had no learned potential, hops or settling, so how fast its form arises is unknown, and charge 0 wasn't started from it. A hop moves an O or H by over 1.5 Å to another site, or changes what an H is bonded to. It keeps any trapped electrons at every minimum and saddle on its way, and in r²SCAN has a barrier back of at least 0.15 eV. Its barrier is r²SCAN's highest saddle over the start, with no zero-point energy or correction for images. Where it has several, those within 0.1 eV of that one were tested too, and some lower ones, as where its prefactor is large. Its rate adds the waiting time over any of them that lengthens the wait by a quarter or more in some method. An untested one may still be the slowest. A rate is along that one way, and counts no time in any minimum but the start. A hop's end may fall further. A single hop may be undone, so these aren't the activation energies of diffusion. Climbing-image nudged elastic bands (NEBs) ran towards the likeliest neighbouring minima. A saddle was sought at each hump, and any that converged was relaxed down both sides, until saddles, or NEBs with no hump, joined the two ends, or a few rounds had run. The lowest hops found are given, with each sort of end in turn. Rates are from harmonic transition-state theory with quantum modes and no thermal expansion, times Skodje and Truhlar's tunnelling factor for a parabolic barrier. A prefactor is one saddle's rate divided by exp(−barrier/kT), so it includes the zero-point energy, which the barrier leaves out. Every method's rate has r²SCAN's prefactor, in which any other mode within 15 cm⁻¹ of zero counts as 15. The modes are the whole cell's, at the lower cutoff. Structures and charges are r²SCAN's. In, Ga and Zn count as bonded to O within 2.65, 2.35 and 2.5 Å, and to H within 2.45, 2.2 and 2.25. A bond to O is broken or made if it passes that by 0.15 Å on both sides. Coordinates are in Å from the O, the vacant site, the H or the middle of two H.", "film's_making": "The film is modelled by 8 cubic, periodic and stoichiometric cells of 162 atoms, with no surface and no hydrogen of their own. A learned potential cooled each from a melt, at 30 K/ps from 1,900 to 700 K, at no pressure. Most compositions were cooled more slowly, but those like this one then tend to crystallise. r²SCAN relaxed the cells to zero pressure, though a cube keeps a shear stress of about 1 GPa, and aged them: it put a vacancy (neutral, and +2) or a proton at each O, or a hydride beside each metal atom, relaxed, undid that and relaxed again, and kept any form that was over 0.04 eV lower with no O–O or metal–metal bond. A wider search can still find lower ones. A sputtered or ALD film isn't made so, and its structure may differ.", "known_errors": "At 34 sites r²SCAN's search was repeated with twice the effort and another seed. Of their 50 lowest barriers, 37 stayed within 0.05 eV. The rest moved by a median of 24%, and three several-fold, mostly as the defect began in another form. At the full cutoff and with opposite finite differences, 12 hops' r²SCAN prefactors moved by 0.08 of a decade (root mean square; 20%), but the harmonic approximation itself wasn't tested. Converged again in cells eight times as large, in r²SCAN at the lower cutoff, 61 barriers moved by 0.10 eV (root mean square; 12% of their mean), and most where the defect rearranges the film widely. Nine more had saddles whose filled level lay over r²SCAN's conduction edge or within 0.3 eV of it, and at least four of those ionised. Even with their electrons kept at the defect, the nine fell by 25% on average (17% in HSE06 at those structures), and two by over 75%. At the same structures, 31 r²SCAN barriers differed in VASP by 0.05 eV (root mean square; 6%). Against the RPA at the same structures, 36 barriers of defects with H were on average 12% lower in r²SCAN, and 7 to 8% in HSE06 and DD-PBE0, while HISS's scattered by 12%. For 24 of bare vacancies, the root mean square difference was 5% in HSE06 and DD-PBE0, 10% in r²SCAN and 14% in HISS. ", "lab_check": "We found no measurement of single hops in a film, or of H⁻'s, so only H⁺'s long-range diffusion was tested. For H⁺ in crystalline In₂O₃, HSE06's diffusivity at 450 °C was 6 times the measured one, within our bar of 30 times, but its activation energy was 44% (0.21 eV) too high, which misses our bar of 25%. In amorphous InGaZnO₄, HSE06's diffusivity (a geometric mean of eight cells) was off from four measured ones by a factor of 12 (from the logarithms' root mean square), within the bar of 30, being about 12 times too low at 100 °C and 19 times too high at 400. Its activation energy was 54% (0.44 eV) over the slope through those four, which misses the bar of 25%, and the other methods' were 46 to 68% over. The search was widened after the first comparison, in which HSE06 had a factor of 14 and 61%. The four are from one study, by way of a later paper's figure, of films rich in H whose ratio we took to be 1:1:1, and don't lie on one line: deuterium's slope up to 200 °C is 0.89 eV, and H's from 300 °C is 1.29. In crystalline ZnO, where we set no bar as measured slopes disagree, HSE06's diffusivity at 300 °C was about 85 times two measured ones, which traps may lower. Models of films' anneals and transistors' drift that were built on like calculations have missed their tests against measurements.", "cell": {"atoms": "In18 Ga18 Zn36 O90", "side_Å": 12.8, "film's_density_g/cm³": 5.67}, "site": "cell 6, site 120, an O that was chosen at random, apart from its cell's others", "charges": [{"charge": "+1", "start": {"hydrogen_is": "a hydroxyl", "hydrogen": [{"nearest_O_Å": 1.002, "next_O_Å": 1.61, "between_those_O_Å": 2.6, "nearest_O's_metals": "Zn at 1.98 Å (5 O), Zn at 2.05 Å (4 O), In at 2.33 Å (6 O)", "Bader_charge_e": 0.61}]}, "search": "15 relaxations at neighbouring places, 45 NEBs and 63 saddles", "hops": [{"hop": "the proton moves to another O", "saddles_on_the_way": 4, "H_moves_Å": [3.21], "film's_change": {"furthest_move": "Zn by 1.19 Å", "move_over_0.5_Å": "2 Zn and 1 O", "bonds_broken": "1 Zn–O", "bonds_made": "3 Zn–O"}, "saddle": {"its_unstable_mode_moves_most": "H", "hydrogen": [{"nearest_O_Å": 1.203, "next_O_Å": 1.26, "between_those_O_Å": 2.43, "nearest_O's_metals": "Zn at 2.03 Å (4 O), Zn at 2.09 Å (5 O), Zn at 2.17 Å (5 O), In at 2.41 Å (6 O)", "Bader_charge_e": 0.58}], "atoms_within_3.5_Å_of_the_moving_H_xyz": "H 0.00 0.00 0.00; O -0.22 -0.08 -1.18; O -0.05 0.39 1.20; In -1.74 1.23 0.16; Zn 1.50 -1.15 -1.19; Zn -1.19 -1.09 1.91; O 2.53 0.19 -0.15; In 1.57 1.92 0.64; O -0.03 2.58 -0.51; Zn -0.11 1.75 -2.35; O -2.85 -0.53 0.80; O -0.74 -2.74 1.11; Zn -0.86 -1.17 -2.84; O 2.06 -2.56 0.21", "imaginary_wavenumber_cm⁻¹": 976}, "end": {"hydrogen_is": "a hydroxyl", "hydrogen": [{"nearest_O_Å": 0.969, "next_O_Å": 2.18, "between_those_O_Å": 2.96, "nearest_O's_metals": "Zn at 2.16 Å (4 O), Zn at 2.23 Å (4 O), In at 2.24 Å (6 O), In at 2.61 Å (5 O)", "Bader_charge_e": 0.56}]}, "end_over_the_start_eV": {"r²SCAN": -0.12, "HSE06": -0.1, "DD-PBE0": -0.1, "HISS": -0.08, "HSE06, relaxed": -0.1}, "barrier_eV": {"r²SCAN": 0.55, "HSE06": 0.55, "DD-PBE0": 0.57, "HISS": 0.66, "HSE06, relaxed": 0.55}, "barrier's_range_across_methods": {"eV": 0.11, "percent_of_their_mean": 19}, "zero-point_change_eV": -0.15, "rates": {"100 °C": {"prefactor_THz": 2200.0, "log10_of_the_rate_per_second": {"r²SCAN": 8.0, "HSE06": 8.0, "DD-PBE0": 7.6, "HISS": 6.5, "HSE06, relaxed": 8.0}, "range_in_decades": 1.5, "H's_rate_over_D's": 4.4}, "250 °C": {"prefactor_THz": 600.0, "log10_of_the_rate_per_second": {"r²SCAN": 9.5, "HSE06": 9.5, "DD-PBE0": 9.3, "HISS": 8.5, "HSE06, relaxed": 9.5}, "range_in_decades": 1.1, "H's_rate_over_D's": 2.7}, "400 °C": {"prefactor_THz": 320.0, "log10_of_the_rate_per_second": {"r²SCAN": 10.4, "HSE06": 10.4, "DD-PBE0": 10.2, "HISS": 9.6, "HSE06, relaxed": 10.4}, "range_in_decades": 0.8, "H's_rate_over_D's": 2.2}}}, {"hop": "the proton moves to another O", "saddles_on_the_way": 6, "at_the_highest": "a rearrangement on the way", "H_moves_Å": [3.42], "film's_change": {"furthest_move": "O by 0.61 Å", "move_over_0.5_Å": "1 O and 1 Zn", "bonds_made": "2 Zn–O"}, "saddle": {"its_unstable_mode_moves_most": "H", "hydrogen": [{"nearest_O_Å": 0.969, "next_O_Å": 2.04, "between_those_O_Å": 2.91, "nearest_O's_metals": "Zn at 2.10 Å (5 O), Zn at 2.24 Å (4 O), In at 2.27 Å (6 O), Zn at 2.45 Å (5 O)", "Bader_charge_e": 0.56}], "atoms_within_3.5_Å_of_the_moving_H_xyz": "H 0.00 0.00 0.00; O -0.77 -0.44 -0.40; Zn 1.13 -1.63 -0.45; O 1.96 -0.11 0.54; O -0.40 2.23 0.12; O -0.49 0.43 2.29; In -2.05 0.89 0.91; Zn -0.57 1.61 -1.74; In 1.16 1.68 1.42; Zn -1.25 -1.43 -2.19; O 0.69 -1.97 -2.30; Zn -1.44 -1.27 2.65; O -1.48 0.38 -3.02; O 1.72 -2.89 0.97", "imaginary_wavenumber_cm⁻¹": 201}, "end": {"hydrogen_is": "a hydroxyl", "hydrogen": [{"nearest_O_Å": 0.968, "next_O_Å": 2.71, "between_those_O_Å": 2.94, "nearest_O's_metals": "Zn at 1.95 Å (4 O), Zn at 2.13 Å (4 O), Zn at 2.14 Å (5 O)", "Bader_charge_e": 0.57}]}, "end_over_the_start_eV": {"r²SCAN": -0.55, "HSE06": -0.56, "DD-PBE0": -0.58, "HISS": -0.61, "HSE06, relaxed": -0.56}, "barrier_eV": {"r²SCAN": 0.56, "HSE06": 0.54, "DD-PBE0": 0.54, "HISS": 0.55, "HSE06, relaxed": 0.55}, "barrier's_range_across_methods": {"eV": 0.02, "percent_of_their_mean": 3}, "zero-point_change_eV": -0.04, "other_saddles_that_slow_it": [{"over_r²SCAN's_highest_eV": {"r²SCAN": -0.02, "HSE06": 0.01, "DD-PBE0": 0.01, "HISS": -0.02}, "imaginary_wavenumber_cm⁻¹": 66, "zero-point_change_eV": 0.0, "prefactor_THz": {"100 °C": 1.7, "250 °C": 1.9, "400 °C": 2.1}}], "rates": {"100 °C": {"prefactor_THz": 37.0, "log10_of_the_rate_per_second": {"r²SCAN": 4.9, "HSE06": 4.7, "DD-PBE0": 4.8, "HISS": 5.0, "HSE06, relaxed": 4.6}, "range_in_decades": 0.3, "H's_rate_over_D's": 0.9}, "250 °C": {"prefactor_THz": 35.0, "log10_of_the_rate_per_second": {"r²SCAN": 7.0, "HSE06": 6.9, "DD-PBE0": 7.0, "HISS": 7.1, "HSE06, relaxed": 6.9}, "range_in_decades": 0.2, "H's_rate_over_D's": 0.9}, "400 °C": {"prefactor_THz": 36.0, "log10_of_the_rate_per_second": {"r²SCAN": 8.2, "HSE06": 8.2, "DD-PBE0": 8.2, "HISS": 8.3, "HSE06, relaxed": 8.1}, "range_in_decades": 0.2, "H's_rate_over_D's": 0.9}}, "notes": ["Its rates, and H's over D's (in r²SCAN), count the other saddle given too, while the barrier and the prefactor beside them are those of r²SCAN's highest alone. A height over it is from single points at both saddles, as the search left them, with spin tested only at a narrow gap. Relaxed HSE06 takes HSE06's."]}, {"hop": "the proton moves to another O", "saddles_on_the_way": 2, "at_the_highest": "a rearrangement on the way", "H_moves_Å": [2.62], "film's_change": {"furthest_move": "O by 1.33 Å", "move_over_0.5_Å": "4 O, 3 Zn and 1 In", "bonds_broken": "1 In–O and 4 Zn–O", "bonds_made": "4 Zn–O"}, "saddle": {"its_unstable_mode_moves_most": "H", "hydrogen": [{"nearest_O_Å": 0.985, "next_O_Å": 1.79, "between_those_O_Å": 2.71, "nearest_O's_metals": "Zn at 2.07 Å (5 O), In at 2.22 Å (5 O), Zn at 2.22 Å (5 O), Zn at 2.37 Å (5 O)", "Bader_charge_e": 0.57}], "atoms_within_3.5_Å_of_the_moving_H_xyz": "H 0.00 0.00 0.00; O 0.94 -0.07 0.29; O -1.63 0.76 0.02; Zn 0.90 -1.42 -1.47; Zn -1.89 -1.15 0.57; In 0.14 1.04 2.03; Zn 1.51 1.58 -0.80; O 0.55 0.38 -2.29; Zn -1.37 0.95 -1.91; O -0.57 -2.54 -0.06; O -1.11 -0.75 2.37; O 1.71 2.38 1.11; Zn 2.66 -1.56 0.98; O 0.15 3.05 -1.08; O -2.10 -0.75 -2.47; O 2.64 -1.96 -0.91; Zn -2.52 2.26 0.79", "imaginary_wavenumber_cm⁻¹": 71}, "end": {"hydrogen_is": "a hydroxyl", "hydrogen": [{"nearest_O_Å": 1.036, "next_O_Å": 1.5, "between_those_O_Å": 2.51, "nearest_O's_metals": "Zn at 1.92 Å (4 O), Zn at 2.02 Å (4 O), Zn at 2.14 Å (4 O)", "Bader_charge_e": 0.6}]}, "end_over_the_start_eV": {"r²SCAN": 0.52, "HSE06": 0.55, "DD-PBE0": 0.55, "HISS": 0.58, "HSE06, relaxed": 0.55}, "barrier_eV": {"r²SCAN": 0.74, "HSE06": 0.71, "DD-PBE0": 0.7, "HISS": 0.68, "HSE06, relaxed": 0.72}, "barrier's_range_across_methods": {"eV": 0.06, "percent_of_their_mean": 8}, "zero-point_change_eV": -0.01, "rates": {"100 °C": {"prefactor_THz": 13.0, "log10_of_the_rate_per_second": {"r²SCAN": 3.1, "HSE06": 3.5, "DD-PBE0": 3.6, "HISS": 3.9, "HSE06, relaxed": 3.4}, "range_in_decades": 0.8, "H's_rate_over_D's": 1.0}, "250 °C": {"prefactor_THz": 15.0, "log10_of_the_rate_per_second": {"r²SCAN": 6.0, "HSE06": 6.3, "DD-PBE0": 6.4, "HISS": 6.6, "HSE06, relaxed": 6.3}, "range_in_decades": 0.6, "H's_rate_over_D's": 1.0}, "400 °C": {"prefactor_THz": 16.0, "log10_of_the_rate_per_second": {"r²SCAN": 7.6, "HSE06": 7.8, "DD-PBE0": 7.9, "HISS": 8.1, "HSE06, relaxed": 7.8}, "range_in_decades": 0.4, "H's_rate_over_D's": 1.0}}}]}, {"charge": "−1", "start": {"hydrogen_is": "H on metal", "hydrogen": [{"nearest_O_Å": 2.505, "its_metals": "Zn at 1.68 Å (4 O), In at 2.05 Å (5 O)", "Bader_charge_e": -0.48}]}, "search": "22 relaxations at neighbouring places, 18 NEBs and 23 saddles", "ionising": "It can give electrons to the conduction band, as it becomes a hydroxyl. In r²SCAN the lowest such way found has its top 1.43 eV over the start. That is only an upper bound, and has no rate, since the band lies well over its true edge at this k-point.", "hops": [{"hop": "H moves among the metals", "saddles_on_the_way": 1, "H_moves_Å": [2.96], "film's_change": {"furthest_move": "O by 0.45 Å", "bonds_broken": "1 In–O and 1 Zn–O"}, "saddle": {"its_unstable_mode_moves_most": "H", "hydrogen": [{"nearest_O_Å": 2.358, "its_metals": "Zn at 1.62 Å (3 O), In at 2.32 Å (5 O)", "Bader_charge_e": -0.4}], "atoms_within_3.5_Å_of_the_moving_H_xyz": "H 0.00 0.00 0.00; Zn -1.04 -0.14 1.24; In 1.44 1.69 0.68; O -1.52 -1.09 -1.43; O 2.35 -0.45 0.08; O 0.27 1.07 2.28; O 1.47 1.87 -1.36; Zn 2.15 0.04 -1.78; In 1.52 -2.25 0.87; O -2.70 0.73 0.73; O -0.28 -1.73 2.37; Zn -0.65 -0.57 -3.05; Zn -1.39 -2.81 -0.80; Zn -3.21 -0.39 -0.87; Zn 1.08 -0.48 3.22; Zn -2.42 2.45 -0.37; O 1.24 -0.96 -3.09", "imaginary_wavenumber_cm⁻¹": 294}, "end": {"hydrogen_is": "H on metal", "hydrogen": [{"nearest_O_Å": 2.237, "its_metals": "Zn at 1.77 Å (3 O), In at 1.80 Å (5 O)", "Bader_charge_e": -0.38}]}, "end_over_the_start_eV": {"r²SCAN": 0.18, "HSE06": 0.16, "DD-PBE0": 0.16, "HISS": 0.14, "HSE06, relaxed": 0.13}, "barrier_eV": {"r²SCAN": 0.81, "HSE06": 0.81, "DD-PBE0": 0.81, "HISS": 0.78, "HSE06, relaxed": 0.8}, "barrier's_range_across_methods": {"eV": 0.03, "percent_of_their_mean": 3}, "zero-point_change_eV": 0.0, "rates": {"100 °C": {"prefactor_THz": 6.1, "log10_of_the_rate_per_second": {"HSE06": 1.9, "DD-PBE0": 1.9, "HISS": 2.2, "HSE06, relaxed": 1.9}, "range_in_decades": 0.3, "H's_rate_over_D's": 1.4}, "250 °C": {"prefactor_THz": 6.4, "log10_of_the_rate_per_second": {"HSE06": 5.0, "DD-PBE0": 5.0, "HISS": 5.3, "HSE06, relaxed": 5.1}, "range_in_decades": 0.2, "H's_rate_over_D's": 1.3}, "400 °C": {"prefactor_THz": 6.5, "log10_of_the_rate_per_second": {"HSE06": 6.8, "DD-PBE0": 6.8, "HISS": 7.0, "HSE06, relaxed": 6.8}, "range_in_decades": 0.2, "H's_rate_over_D's": 1.3}}, "notes": ["At the saddle, in r²SCAN, the highest filled level lies over the conduction edge or within 0.3 eV of it, so in a larger cell the band may take its electrons."]}, {"hop": "H moves among the metals", "saddles_on_the_way": 2, "H_moves_Å": [3.04], "film's_change": {"furthest_move": "O by 1.46 Å", "move_over_0.5_Å": "3 O", "bonds_broken": "1 In–O and 4 Zn–O", "bonds_made": "2 In–O and 1 Zn–O"}, "saddle": {"its_unstable_mode_moves_most": "H", "hydrogen": [{"nearest_O_Å": 2.45, "its_metals": "Zn at 1.80 Å (4 O), Zn at 2.00 Å (3 O)", "Bader_charge_e": -0.44}], "atoms_within_3.5_Å_of_the_moving_H_xyz": "H 0.00 0.00 0.00; Zn -1.01 1.24 0.81; Zn 0.34 -0.97 -1.72; O 0.56 -2.11 1.10; O 0.01 0.95 -2.31; Ga 1.11 1.99 -1.23; O -2.49 0.65 -0.57; O -1.81 -0.28 2.06; O 2.44 1.29 -0.15; O -0.16 2.88 -0.17; Zn -2.61 -1.09 0.57; Zn -0.24 -1.24 2.66; Ga -1.79 1.31 -2.20; O 2.19 -1.52 -1.82; In 2.43 1.02 1.90; Zn 3.17 -0.51 -0.56; O 1.11 0.11 3.25"}, "end": {"hydrogen_is": "H on metal", "hydrogen": [{"nearest_O_Å": 2.337, "its_metals": "Zn at 1.70 Å (3 O), Zn at 1.71 Å (4 O), Zn at 2.24 Å (4 O)", "Bader_charge_e": -0.44}]}, "end_over_the_start_eV": {"r²SCAN": 0.12, "HSE06": 0.2, "DD-PBE0": 0.2, "HISS": 0.18, "HSE06, relaxed": 0.16}, "barrier_eV": {"r²SCAN": 1.05, "HSE06": 1.16, "DD-PBE0": 1.18, "HISS": 1.27, "HSE06, relaxed": 1.15}, "barrier's_range_across_methods": {"eV": 0.23, "percent_of_their_mean": 19}, "notes": ["It has no rates, as the start or the saddle has another imaginary mode, or the saddle none."]}]}], "note_on_the_runs": "A run of rough relaxations has up to four, with the time of all and the steps of the longest.", "run_times": ["rough r²SCAN relaxations of a search, in our DFT code, 10 runs (163 atoms): 136 to 565 s each on 8 vCPUs (AMD EPYC, Intel Xeon).", "rough r²SCAN bands, with their saddles and descents, in our DFT code, 63 runs (163 atoms): 144 to 3,055 s each on 8 vCPUs (AMD EPYC, Intel Xeon).", "r²SCAN saddle search and single point, in our DFT code, 6 runs (163 atoms): 261 to 681 s each on 8 vCPUs (AMD EPYC, Intel Xeon).", "single points in HSE06, DD-PBE0, HISS, with the search for lower states, in our DFT code, 3 runs (163 atoms): 41 to 52 s each on one H100.", "HSE06 saddle search and single point, in our DFT code, 2 runs (163 atoms): 29 to 32 s each on one H100.", "r²SCAN relaxation and single point, in our DFT code, 5 runs (163 atoms): 232 to 494 s each on 8 vCPUs (AMD EPYC, Intel Xeon).", "HSE06 relaxation and single point, in our DFT code (163 atoms): 26 s on one H100.", "the whole cell's rough r²SCAN force constants, by finite differences, in our DFT code, 5 runs (163 atoms): 153 to 195 s each on one H200.", "the whole cell's rough r²SCAN force constants, by finite differences, in our DFT code, 3 runs (163 atoms): 186 to 213 s each on one H100.", "single points in HSE06, DD-PBE0, HISS, with the search for lower states, in our DFT code, 7 runs (163 atoms): 46 to 103 s each on one H200.", "HSE06 relaxation and single point, in our DFT code, 4 runs (163 atoms): 27 to 30 s each on one H200.", "HSE06 saddle search and single point, in our DFT code, 3 runs (163 atoms): 27 to 35 s each on one H200.", "single points in r²SCAN, HSE06, DD-PBE0, HISS, with the search for lower states, in our DFT code, 2 runs (163 atoms): 40 to 71 s each on one H100."]}